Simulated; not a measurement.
{"formula": "Mg2Sn2Bi", "space_group": "P2_1/m", "property": "Bader charges", "method": {"name": "r²SCAN+rVV10, with Bader's analysis of the density", "program": "our DFT code", "known_error": "In our tests on over 100 crystals, our DFT code's and VASP's mean charges of an element differed by 0.01 e in the median, and by about 0.3 e at most, in perchlorates, where our DFT code's match a calculation with all the electrons."}, "notes": ["Sites are numbered by element in the order of the structure's list, and are given only where an element's atoms differ by 0.05 e or more.", "A Bader charge is not an oxidation state: in a salt it's usually smaller, and in an alloy it also counts how the atoms share the space.", "Our own script averages the atoms' charges, and gives any maximum of the density on a bond between two like atoms of a non-metal or metalloid to those atoms.", "Electrons between the atoms, as in an electride, count as an atom's unless the density has a maximum there.", "The values leave out spin–orbit coupling."], "structure": {"cell": {"a": 6.506, "b": 4.549, "c": 8.893, "beta": 95.3}, "sites": [["Mg", "2e", 0.0313, 0.25, 0.2554], ["Mg", "2e", 0.6591, 0.25, 0.5856], ["Sn", "2e", 0.1806, 0.25, 0.5934], ["Sn", "2e", 0.5321, 0.25, 0.2217], ["Bi", "2e", 0.7986, 0.25, 0.9342]], "relaxed_in": "r²SCAN+rVV10", "starting_structure": "a calculated one from the Alexandria database"}, "values": {"mean_charges_e": {"Mg": 1.49, "Sn": -1.05, "Bi": -0.87}, "charges_of_unlike_sites_e": {"Sn1": -1.57, "Sn2": -0.54}, "mean_basin_volumes_Å3": {"Mg": 7.6, "Sn": 37.6, "Bi": 40.7}}, "ground_state": {"method": "r²SCAN+rVV10", "program": "our DFT code", "energy_above_hull_meV_per_atom": 143, "magnetic_order": "none"}, "run_times": {"this_property": ["Our DFT code, r²SCAN+rVV10 single point with Bader charges (10 atoms, 360 k-points): 18 s on 16 vCPUs (AMD EPYC)."]}}